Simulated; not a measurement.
{"material": "amorphous Ti₅₁Nb₃₉Si₁₀ oxide", "nominal_atomic_percent": {"Nb": 12.21, "O": 68.7, "Si": 3.13, "Ti": 15.96}, "how_its_cells_were_made": "The learned potential PET-MAD-S 1.6 cooled 6 melts of about 98 atoms (starting temperature 3200 to 3600 K) at 70 to 79 K/ps, with its pressure corrected to DFT's, to 45% of their starting temperature, and then to 300 K in a few ps. VASP, in r²SCAN+rVV10 without spin, then relaxed each glass's atoms and volume at 0 K. Springs kept the hot anions from pairing. So fast a quench leaves more disorder than a real glass has, and the composition may really crystallise or unmix.", "cells": 6, "density": {"method": "The volume that VASP's r²SCAN+rVV10 gave after the learned potential's quench.", "known_error": "It was 4% from the measured density (root mean square) in 45 oxide glasses and dense films.", "g_per_cm3": 3.93}, "thermal_conductivity": {"method": "Calculated by the harmonic theory of Allen and Feldman, in r²SCAN+rVV10 without spin, by our plane-wave PAW DFT code. That relaxed each cell's atoms again at its volume, to 0.003 eV/Å, and found its force constants by perturbation theory, at 500 eV and Γ. They were interpolated to 4×4×4 wavevectors, with the long-ranged forces of the Born charges. A mode's diffusivity sums its couplings to the others by the heat flux, and we gave that sum's delta function a Gaussian's standard deviation of 1.2 meV, which is four spacings of the lower half of the modes. The modes have Bose–Einstein statistics, and the structure is frozen at every temperature. Anharmonicity, the long free paths of sound waves, any electrons' heat and a film's interfaces are left out.", "known_error": "It usually reads low, and it failed its check on films. For about 55 bulk oxide glasses at room temperature, it gave a median 0.8 of the measured value, and 0.65 to 1.1 for eight in ten. About a quarter of those were measured as diffusivities, which we multiplied by our own heat capacities. For 19 oxide and nitride films the median was 0.8 too, but that range was 0.5 to 1.6, and it predicted the changes between one laboratory's films no better than assuming none. In–Zn and In–Ga–Zn oxides read 0.45 to 0.75, and no oxide of Hf or Zr could be checked. Other temperatures are nearly unchecked, and the cold values can be much lower still, as Si₃N₄'s was at 100 K.", "numerical_tests": "In tests on three to fourteen oxide cells each, other k-points, a higher cutoff or HSE06 moved the value at 300 K by under 2%. Twice the atoms moved Al₂O₃'s by 2%, and SiO₂'s by −1 ± 8%. VASP's force constants, with our own sum, agreed within 3% in two cells.", "cautions": ["Some of these results are doubtful; see the notes after them."], "at_300_k_w_per_m_k": 0.939, "its_standard_error_over_the_cells": 0.03, "by_cell_at_300_k_w_per_m_k": {"1": 0.983, "2": 0.898, "3": 0.854, "4": 0.98, "5": 0.893, "6": 1.03}, "thermal_diffusivity_at_300_k_mm2_per_s": 0.411, "by_temperature_w_per_m_k": {"100 K": 0.457, "150 K": 0.64, "200 K": 0.772, "250 K": 0.869, "300 K": 0.939, "400 K": 1.03, "500 K": 1.09, "600 K": 1.12}, "notes_on_the_results": {"cautions": ["In cell 4, some interpolated modes away from Γ are imaginary, and are left out."]}}, "minimum_thermal_conductivity": {"method": "Cahill and Pohl's formula, for comparison, with the speeds of sound from Voigt's averages of VASP's r²SCAN+rVV10 elastic constants. For those a learned potential proposed how the ions follow a strain.", "known_error": "For about 75 oxides and nitrides, the value at 300 K was a median 1.0 times the measured one, and 0.7 to 1.6 for eight in ten. Such cells' Young's moduli average about a fifth under the measured ones, so the speeds are probably a tenth low.", "longitudinal_and_transverse_speeds_km_per_s": [5.31, 2.89], "at_300_k_w_per_m_k": 0.99, "at_high_temperature_w_per_m_k": 1.1}, "thermodynamics": {"method": "Our harmonic sums over the same r²SCAN+rVV10 modes of our DFT code, at constant volume.", "known_error": "They weren't checked against measurements. They leave out anharmonicity, expansion, the glass transition and the configurational entropy.", "heat_capacity_j_per_g_k": {"100 K": 0.222, "150 K": 0.347, "200 K": 0.446, "250 K": 0.522, "300 K": 0.58, "400 K": 0.657, "500 K": 0.702, "600 K": 0.73}, "vibrational_entropy_at_300_k_j_per_k_and_mole_of_atoms": 17.8, "zero_point_energy_mev_per_atom": 76.4}, "vibrations": {"method": "Our sums over the same harmonic r²SCAN+rVV10 modes and Allen–Feldman diffusivities of our DFT code, with the cells pooled. A participation ratio is 1 where all atoms share a mode's energy equally.", "known_error": "They weren't checked against measurements. In four cells of various glasses, VASP's wavenumbers agreed within about 5 cm⁻¹ (root mean square). So small a cell describes the lowest band poorly, and overstates a localised mode's participation ratio.", "columns": ["per cent of the modes", "their mean diffusivity in mm²/s", "per cent of the conductivity at 300 K", "their mean participation ratio at Γ", "per cent of the infrared intensity at Γ, by the Born charges of every cell"], "by_wavenumber_per_cm": {"0 to 100": [6.8, 0.753, 17.1, 0.35, 0.8], "100 to 200": [16.0, 0.513, 26.6, 0.44, 4.1], "200 to 300": [17.4, 0.415, 21.8, 0.46, 11.0], "300 to 400": [14.7, 0.333, 13.3, 0.44, 14.8], "400 to 500": [12.6, 0.269, 8.0, 0.36, 17.4], "500 to 600": [10.4, 0.27, 5.5, 0.32, 18.8], "600 to 700": [8.1, 0.263, 3.4, 0.27, 14.2], "700 to 800": [4.6, 0.348, 2.0, 0.26, 8.0], "800 to 900": [4.3, 0.355, 1.5, 0.23, 5.7], "900 to 1000": [3.6, 0.242, 0.7, 0.13, 3.2], "1000 to 1100": [1.6, 0.142, 0.1, 0.05, 2.0]}}, "dielectric_response": {"method": "Perturbation theory in r²SCAN+rVV10 by our DFT code, on a shifted 2×2×2 mesh, with the ions' part from the harmonic modes at Γ. One soft mode can dominate that part in a cell, so these are medians over every cell.", "known_error": "These weren't themselves checked against measurements. In 356 oxide cells both constants were a median 2% above those of a method in VASP, whose static constant erred by about 25% against measured oxides. That one was 1.6 to 1.8 times too high for five of nine films with much La or Zr, and only 0.4 to 0.6 of the four highest measured constants, those of Nb₂O₅, SrTa₂O₆, LaLuO₃ and a bismuth borate.", "electronic_dielectric_constant": 4.7, "static_dielectric_constant": 23.6, "mean_born_charges_e": {"Nb": 6.25, "O": -2.5, "Si": 4.22, "Ti": 5.24}}, "run_times": ["r²SCAN+rVV10 relaxation, perturbation theory with a field and Allen–Feldman sums in our DFT code, 6 runs (96 to 99 atoms): 470 to 554 s each on 16 vCPUs (AMD EPYC)."]}